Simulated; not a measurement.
{"formula": "C13H19NO", "space_group": "Cc", "property": "electric field gradients and quadrupole couplings", "method": {"name": "r²SCAN+rVV10", "program": "dft", "known_error": "In our tests on 74 crystals, 83 quadrupole couplings of various elements lay typically 10% from the measured ones, and within 25% four times in five, though small ones can be far off."}, "notes": ["The gradients are for atoms at rest. Vzz is the tensor's principal value of largest size. A coupling is the size of eQVzz/h, for the isotope's tabulated quadrupole moment Q (Stone, IAEA, INDC(NDS)-0833, 2021). A site's number counts its element's sites in the structure's order.", "Our tests had no ²H, and no ¹⁴N in a molecule. Where water or a CH₃, NH₃ or NH₄ group turns, a measured coupling is an average, and can be far smaller.", "The remaining notes are on the crystal's structure and ground state.", "In a crystal of molecules, the gap in r²SCAN+rVV10 was typically 35 to 45% narrower than by G₀W₀ in our tests."], "caution": "Some of these results are doubtful; see the notes after them.", "values": {"sites": {"C1": {"Vzz_1e21_V_per_m2": -0.54, "asymmetry": 0.6}, "C2": {"Vzz_1e21_V_per_m2": 2.9, "asymmetry": 0.66}, "C3": {"Vzz_1e21_V_per_m2": -0.79, "asymmetry": 0.46}, "C4": {"Vzz_1e21_V_per_m2": 2.26, "asymmetry": 0.41}, "C5": {"Vzz_1e21_V_per_m2": -0.67, "asymmetry": 0.86}, "C6": {"Vzz_1e21_V_per_m2": 1.19, "asymmetry": 0.26}, "C7": {"Vzz_1e21_V_per_m2": -0.37, "asymmetry": 0.39}, "C8": {"Vzz_1e21_V_per_m2": 2.04, "asymmetry": 0.23}, "C9": {"Vzz_1e21_V_per_m2": 3.1, "asymmetry": 0.25}, "C10": {"Vzz_1e21_V_per_m2": -4.31, "asymmetry": 0.02}, "C11": {"Vzz_1e21_V_per_m2": 1.3, "asymmetry": 0.64}, "C12": {"Vzz_1e21_V_per_m2": 0.96, "asymmetry": 0.64}, "C13": {"Vzz_1e21_V_per_m2": 0.46, "asymmetry": 0.78}, "H1": {"Vzz_1e21_V_per_m2": 2.7, "asymmetry": 0.02, "isotope": "2H", "quadrupole_coupling_size_MHz": 0.186, "highest_NQR_line_MHz": 0.141}, "H2": {"Vzz_1e21_V_per_m2": 2.76, "asymmetry": 0.02, "isotope": "2H", "quadrupole_coupling_size_MHz": 0.191, "highest_NQR_line_MHz": 0.144}, "H3": {"Vzz_1e21_V_per_m2": 2.7, "asymmetry": 0.03, "isotope": "2H", "quadrupole_coupling_size_MHz": 0.187, "highest_NQR_line_MHz": 0.141}, "H4": {"Vzz_1e21_V_per_m2": 2.93, "asymmetry": 0.07, "isotope": "2H", "quadrupole_coupling_size_MHz": 0.203, "highest_NQR_line_MHz": 0.156}, "H5": {"Vzz_1e21_V_per_m2": 2.72, "asymmetry": 0.02, "isotope": "2H", "quadrupole_coupling_size_MHz": 0.188, "highest_NQR_line_MHz": 0.142}, "H6": {"Vzz_1e21_V_per_m2": 2.74, "asymmetry": 0.03, "isotope": "2H", "quadrupole_coupling_size_MHz": 0.189, "highest_NQR_line_MHz": 0.143}, "H7": {"Vzz_1e21_V_per_m2": 2.89, "asymmetry": 0.06, "isotope": "2H", "quadrupole_coupling_size_MHz": 0.2, "highest_NQR_line_MHz": 0.153}, "H8": {"Vzz_1e21_V_per_m2": 2.74, "asymmetry": 0.04, "isotope": "2H", "quadrupole_coupling_size_MHz": 0.189, "highest_NQR_line_MHz": 0.144}, "H9": {"Vzz_1e21_V_per_m2": 2.7, "asymmetry": 0.03, "isotope": "2H", "quadrupole_coupling_size_MHz": 0.187, "highest_NQR_line_MHz": 0.142}, "H10": {"Vzz_1e21_V_per_m2": 2.75, "asymmetry": 0.03, "isotope": "2H", "quadrupole_coupling_size_MHz": 0.19, "highest_NQR_line_MHz": 0.144}, "H11": {"Vzz_1e21_V_per_m2": 2.75, "asymmetry": 0.02, "isotope": "2H", "quadrupole_coupling_size_MHz": 0.19, "highest_NQR_line_MHz": 0.144}, "H12": {"Vzz_1e21_V_per_m2": 2.71, "asymmetry": 0.02, "isotope": "2H", "quadrupole_coupling_size_MHz": 0.187, "highest_NQR_line_MHz": 0.141}, "H13": {"Vzz_1e21_V_per_m2": 2.69, "asymmetry": 0.03, "isotope": "2H", "quadrupole_coupling_size_MHz": 0.186, "highest_NQR_line_MHz": 0.141}, "H14": {"Vzz_1e21_V_per_m2": 2.74, "asymmetry": 0.04, "isotope": "2H", "quadrupole_coupling_size_MHz": 0.189, "highest_NQR_line_MHz": 0.144}, "H15": {"Vzz_1e21_V_per_m2": 3.67, "asymmetry": 0.16, "isotope": "2H", "quadrupole_coupling_size_MHz": 0.254, "highest_NQR_line_MHz": 0.2}, "H16": {"Vzz_1e21_V_per_m2": 2.77, "asymmetry": 0.04, "isotope": "2H", "quadrupole_coupling_size_MHz": 0.191, "highest_NQR_line_MHz": 0.146}, "H17": {"Vzz_1e21_V_per_m2": 2.77, "asymmetry": 0.03, "isotope": "2H", "quadrupole_coupling_size_MHz": 0.192, "highest_NQR_line_MHz": 0.145}, "H18": {"Vzz_1e21_V_per_m2": 2.67, "asymmetry": 0.02, "isotope": "2H", "quadrupole_coupling_size_MHz": 0.184, "highest_NQR_line_MHz": 0.139}, "H19": {"Vzz_1e21_V_per_m2": 2.83, "asymmetry": 0.03, "isotope": "2H", "quadrupole_coupling_size_MHz": 0.196, "highest_NQR_line_MHz": 0.148}, "O": {"Vzz_1e21_V_per_m2": -16.3, "asymmetry": 0.98, "isotope": "17O", "quadrupole_coupling_size_MHz": 10.1, "highest_NQR_line_MHz": 2.68}, "N": {"Vzz_1e21_V_per_m2": -7.18, "asymmetry": 0.05, "Vzz_axis": "towards a neighbouring C", "isotope": "14N", "quadrupole_coupling_size_MHz": 3.55, "highest_NQR_line_MHz": 2.7}}}, "structure": {"cell": {"a": 11.945, "b": 10.912, "c": 8.433, "beta": 94.37}, "sites": [["C", "4a", 0, 0.0484, 0], ["C", "4a", 0.0192, 0.2713, 0.0731], ["C", "4a", 0.0624, 0.1437, 0.1069], ["C", "4a", 0.0872, 0.3645, 0.0449], ["C", "4a", 0.1663, 0.299, 0.6379], ["C", "4a", 0.202, 0.3018, 0.4689], ["C", "4a", 0.2206, 0.1902, 0.7258], ["C", "4a", 0.331, 0.3104, 0.4648], ["C", "4a", 0.3492, 0.1967, 0.7376], ["C", "4a", 0.3551, 0.2864, 0.3001], ["C", "4a", 0.3737, 0.4402, 0.509], ["C", "4a", 0.3934, 0.2096, 0.5698], ["C", "4a", 0.397, 0.0807, 0.817], ["H", "4a", 0.0208, 0.0606, 0.8765], ["H", "4a", 0.0265, 0.0442, 0.5352], ["H", "4a", 0.0487, 0.1212, 0.2303], ["H", "4a", 0.0545, 0.4559, 0.0211], ["H", "4a", 0.0748, 0.2924, 0.635], ["H", "4a", 0.1528, 0.1408, 0.0942], ["H", "4a", 0.1774, 0.3522, 0.047], ["H", "4a", 0.1647, 0.3787, 0.4007], ["H", "4a", 0.1723, 0.2181, 0.4075], ["H", "4a", 0.19, 0.3838, 0.7013], ["H", "4a", 0.1938, 0.1845, 0.8466], ["H", "4a", 0.194, 0.105, 0.6649], ["H", "4a", 0.3297, 0.5064, 0.4296], ["H", "4a", 0.352, 0.4589, 0.63], ["H", "4a", 0.3778, 0.2824, 0.9416], ["H", "4a", 0.368, 0.0746, 0.9367], ["H", "4a", 0.3697, -0.0016, 0.7509], ["H", "4a", 0.3738, 0.1217, 0.5118], ["H", "4a", 0.4884, 0.0832, 0.8264], ["O", "4a", 0.386, 0.3008, 0.83], ["N", "4a", 0.3699, 0.267, 0.1687]], "relaxed_in": "r²SCAN+rVV10", "starting_structure": "a measured one from the Crystallography Open Database"}, "ground_state": {"method": "r²SCAN+rVV10", "program": "dft", "energy_above_hull_meV_per_atom": 133, "magnetic_order": "none"}, "notes_on_the_results": {"notes": ["Among the atoms of N, Vzz lies along 2 different directions.", "By Löwdin's projections, N's p orbital along the axis of Vzz holds 1.48 electrons, and the two across it 1.15 each on average. These counts move charge from anions to cations, so they compare only between sites with like neighbours, and to about 0.03 electron. In our tests such counts followed large changes of a gradient, but not always those of about 10%.", "Where the asymmetry is near 1, Vzz's sign and axis say little.", "The remaining notes are on the crystal's structure and ground state.", "Its volume ends 7% smaller than in the measured structure from which it began. The calculation leaves out thermal and zero-point expansion."]}, "run_times": {"this_property": ["r²SCAN+rVV10 single point with electric field gradients (68 atoms, 75 k-points): 17 s on 16 vCPUs (AMD EPYC).", "r²SCAN+rVV10 single point (68 atoms, 75 k-points): 32 s on 16 vCPUs (AMD EPYC).", "Together these used 13 vCPU-minutes."]}}